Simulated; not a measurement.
{"reaction": "SiMe2(NMe2)2 → SiHMe2(NMe2) + MeN=CH2", "what": "β-Hydride elimination from NMe2 in bis(dimethylamino)dimethylsilane, in the gas", "ligands": {"Me": "methyl", "NMe2": "dimethylamido"}, "about": "Each species is calculated as one uncharged molecule in vacuum, in its lowest form found, whatever its form in a real solid, liquid or vapour. Molecules are chosen to fill series, and some have never been made.", "method": {"program": "The DFT code, in Gaussian basis sets, with all electrons and scalar relativity (X2C).", "structures": "Shapes, conformers and spins were searched with the learned potential OrbMol-v2. The lowest few of each spin were then relaxed in PBE0-D3(BJ), which also gave the harmonic vibrations. That used x2c-TZVPPall on C and H, and the energies' basis on other atoms.", "energies": "Single points on those structures, each with a search for lower electronic states, in x2c-TZVPPall (quadruple zeta from K on) with added diffuse functions, and with no counterpoise correction. Open shells are unrestricted, and so is a singlet where that lowers it. Each species has the spin that is lowest in ωB97M-V, which is the main method. ωB97M(2) is a double hybrid.", "CCSD(T)": "On restricted Hartree–Fock orbitals, in x2c-TZVPPall, plus MP2's change on going to x2c-QZVPPall with added diffuse functions. Hf to Hg instead have cc-pwCVTZ-PP and cc-pwCVQZ-PP, with core potentials. The valence is correlated, with any shells just under it, and the rest is frozen. It isn't extrapolated to a complete basis.", "thermal_terms": "An ideal gas at 1 bar, of rigid rotors with PBE0-D3(BJ)'s unscaled harmonic vibrations. The entropy of modes under about 100 cm⁻¹ is damped by Grimme's formula. Only one conformer counts, so entropies and free energies of floppy molecules are rough. All the methods share these terms, and the spin–orbit shift.", "charges_and_bond_orders": "Intrinsic charges and spin populations come from the DFT code's own form of intrinsic atomic orbitals, and bond orders are Wiberg–Mayer indices in similar orbitals.", "spin_orbit_coupling": "Only degenerate radicals' first-order lowering is counted, from their PBE0 orbitals, or for a free atom from the DFT code's built-in PBE atom."}, "check_against_measurements": "This kind of step is unchecked, as the check had no such case. On 16 measured enthalpies of reductive elimination (of H2, CH4, SiH4 or a halogen, mostly from groups 13 and 14), ωB97M-V is off by a mean of 11 kJ/mol (3.7%), and passes the marks that were set beforehand.", "check_of_the_search": "Of 139 random reactions that were searched again, with 2.5 times the effort and other random starts, 0 of 263 species and 2 of 32 saddles came out over 4 kJ/mol lower. The largest fall in a barrier was 41 kJ/mol (13%). The reaction enthalpies moved by a mean of 0.1 kJ/mol (0.04%). That leaves out 1 whose repeat hadn't ended.", "products_less_reactants": {"enthalpy_at_298_K_kJ_per_mol": {"ωB97M-V": 163.3, "PBE0-D3(BJ)": 169.7, "r²SCAN-D4": 162.9, "ωB97M(2)": 161.0, "CCSD(T)": 157.6}, "agreement": "The 5 values agree on its sign. They span 12 kJ/mol, or 7% of ωB97M-V's.", "its_parts_kJ_per_mol": {"ωB97M-V electronic energy": 179.3, "spin–orbit shift": 0.0, "PBE0-D3(BJ) zero-point energy": -17.2, "heating to 298 K": 1.2}, "PBE0-D3(BJ)_entropy_at_298_K_J_per_mol_K": 185, "ωB97M-V_Gibbs_energy_at_1_bar_kJ_per_mol": {"298 K": 108, "500 K": 70, "700 K": 32}, "D3(BJ)_dispersion's_part_of_PBE0's_value_kJ_per_mol": 18.3}, "barrier": {"path": "One step, in the reactant's spin, in which a hydrogen moves from the ligand's β carbon to the centre, through a four-membered ring. No other mechanism was searched, and one may be faster.", "search": "It's the lowest found in 24 tries with the learned potential OrbMol-v2, refined in PBE0-D3(BJ). It was followed downhill to both sides in PBE0-D3(BJ) too.", "check_against_measurements": "This reaction counts as unchecked, as the check had too few cases like it. A check on 9 measured activation energies (of β-hydride elimination from alkyls of B, Al and Ga, and of the decay of SiH4, Si2H6 and GeH4) missed its marks, as only 5 gave a saddle in PBE0. With ωB97M-V added for such saddles, 9 of the same cases give one, and ωB97M-V is off by a mean of 10 kJ/mol (6.3%), and most on Si2H6, whose saddle lies under its products. Its changes between like molecules are 83% off, and too few are clear for a verdict.", "from_the_separate_reactants_to_the_saddle_without_tunnelling": {"enthalpy_at_298_K_kJ_per_mol": {"ωB97M-V": 327.8, "PBE0-D3(BJ)": 317.9, "r²SCAN-D4": 306.9, "ωB97M(2)": 330.3, "CCSD(T)": 329.4}, "agreement": "The 5 values agree on its sign. They span 23 kJ/mol, or 7% of ωB97M-V's.", "its_parts_kJ_per_mol": {"ωB97M-V electronic energy": 342.8, "spin–orbit shift": 0.0, "PBE0-D3(BJ) zero-point energy": -12.9, "heating to 298 K": -2.2}, "PBE0-D3(BJ)_entropy_at_298_K_J_per_mol_K": -9, "ωB97M-V_Gibbs_energy_at_1_bar_kJ_per_mol": {"298 K": 331, "500 K": 332, "700 K": 333}, "D3(BJ)_dispersion's_part_of_PBE0's_value_kJ_per_mol": -0.7}, "saddle_in_PBE0-D3(BJ)": {"imaginary_wavenumber_cm⁻¹": 613, "breaking": [{"bond": "C–H", "length_Å": 1.461, "order": 0.39}, {"bond": "Si–N", "length_Å": 2.256, "order": 0.25}], "forming": [{"bond": "Si–H", "length_Å": 1.662, "order": 0.39}], "moving_hydrogen's_intrinsic_charge_e": -0.08, "centre's_intrinsic_charge_e": 1.27, "atoms_Å": "Si 0.000 0.000 0.000; C 1.856 -0.140 -0.112; H 2.355 0.818 -0.250; H 2.133 -0.788 -0.942; H 2.219 -0.582 0.818; C -1.096 -1.442 -0.448; H -1.286 -2.079 0.417; H -2.053 -1.124 -0.865; H -0.592 -2.015 -1.225; C 0.504 1.122 2.476; N -0.293 0.182 1.725; C -1.639 0.130 2.242; H 1.532 1.143 2.115; H 0.529 0.842 3.535; H 0.108 2.149 2.420; H -2.244 -0.591 1.693; H -2.148 1.107 2.189; H -1.634 -0.171 3.296; C 1.160 0.975 -2.847; N -0.025 0.449 -2.211; C -0.798 1.390 -1.668; H 0.908 1.480 -3.788; H 1.713 1.703 -2.231; H 1.847 0.164 -3.092; H -1.848 1.148 -1.498; H -0.481 1.571 -0.253; H -0.645 2.457 -1.877"}}, "rates": {"method": "Transition-state theory for this one path, with no tunnelling or recrossing. It's capped where the step or its reverse would outrun the collisions of hard spheres 5 Å across. It's the forward rate alone, in the high-pressure limit, so a small molecule at a reactor's pressure can be far slower, and a surface far faster. The rates aren't checked against measurements, and an error of 10 kJ/mol changes one 8-fold at 300 °C. The methods share their entropies, whose error can be tenfold too, and isn't in the spread.", "200 °C": {"log10_of_the_rate_per_s": {"ωB97M-V": -23.6, "PBE0-D3(BJ)": -22.5, "r²SCAN-D4": -21.3, "ωB97M(2)": -23.9, "CCSD(T)": -23.8}, "spread_across_methods_in_powers_of_ten": 2.6, "in_ωB97M-V": {"set_by": "the saddle", "ΔH_kJ_per_mol": 327, "log10_of_the_prefactor_of_exp(−ΔH/RT)_per_s": 12.5}}, "300 °C": {"log10_of_the_rate_per_s": {"ωB97M-V": -17.2, "PBE0-D3(BJ)": -16.3, "r²SCAN-D4": -15.3, "ωB97M(2)": -17.4, "CCSD(T)": -17.3}, "spread_across_methods_in_powers_of_ten": 2.1, "in_ωB97M-V": {"set_by": "the saddle", "ΔH_kJ_per_mol": 327, "log10_of_the_prefactor_of_exp(−ΔH/RT)_per_s": 12.6}}, "400 °C": {"log10_of_the_rate_per_s": {"ωB97M-V": -12.7, "PBE0-D3(BJ)": -11.9, "r²SCAN-D4": -11.1, "ωB97M(2)": -12.9, "CCSD(T)": -12.8}, "spread_across_methods_in_powers_of_ten": 1.8, "in_ωB97M-V": {"set_by": "the saddle", "ΔH_kJ_per_mol": 327, "log10_of_the_prefactor_of_exp(−ΔH/RT)_per_s": 12.7}}}, "species": [{"species": "SiMe2(NMe2)2", "name": "bis(dimethylamino)dimethylsilane", "formula": "C6H18N2Si", "spin": "singlet", "starts_relaxed": {"by the learned potential": 32, "by DFT, until clearly higher": 1}, "in_PBE0-D3(BJ)": {"bonds_to_the_centre": [{"ligand": "Me", "count": 2, "distances_Å": {"Si–C": 1.873}, "bond_order": 0.84, "relaxed_force_constant_N_per_m": 280, "ligand's_intrinsic_charge_e": -0.32}, {"ligand": "NMe2", "count": 2, "distances_Å": {"Si–N": 1.725}, "bond_order": 0.84, "relaxed_force_constant_N_per_m": 393, "ligand's_intrinsic_charge_e": -0.36}], "angles_degrees": {"C–Si–C": [109], "C–Si–N": [108, 114], "N–Si–N": [106]}, "centre's_charge_e": {"intrinsic": 1.36, "Bader": 3.01}, "dipole_moment_D": 0.07, "highest_filled_level_eV": -5.99, "orbital_gap_eV": 5.73, "zero_point_energy_kJ_per_mol": 628.7, "entropy_at_298_K_J_per_mol_K": 477, "strongest_harmonic_infrared_bands_[cm⁻¹,km/mol]": [[1022, 224], [1241, 133], [1327, 146], [2971, 428], [3013, 203]], "atoms_Å": "Si 0.000 0.000 0.000; C 1.842 0.136 0.307; H 2.139 1.159 0.547; H 2.374 -0.159 -0.602; H 2.187 -0.516 1.112; C -0.422 -1.795 -0.328; H -0.202 -2.379 0.570; H -1.482 -1.927 -0.557; H 0.159 -2.224 -1.147; C -0.241 0.728 2.696; N -0.808 0.657 1.376; C -2.242 0.797 1.371; H 0.846 0.664 2.657; H -0.602 -0.078 3.353; H -0.500 1.678 3.180; H -2.620 0.770 0.348; H -2.544 1.755 1.814; H -2.743 0.002 1.943; C -0.714 0.389 -2.682; N -0.542 0.919 -1.356; C -0.459 2.358 -1.331; H -1.619 0.799 -3.150; H 0.130 0.631 -3.346; H -0.819 -0.695 -2.658; H -1.364 2.810 -1.757; H -0.362 2.712 -0.304; H 0.398 2.738 -1.908"}}, {"species": "SiHMe2(NMe2)", "name": "(dimethylamino)dimethylsilane", "formula": "C4H13NSi", "spin": "singlet", "starts_relaxed": {"by the learned potential": 24, "by DFT, until clearly higher": 2}, "in_PBE0-D3(BJ)": {"bonds_to_the_centre": [{"ligand": "H", "count": 1, "distances_Å": {"Si–H": 1.491}, "bond_order": 0.91, "relaxed_force_constant_N_per_m": 272, "ligand's_intrinsic_charge_e": -0.16}, {"ligand": "Me", "count": 2, "distances_Å": {"Si–C": 1.868}, "bond_order": 0.9, "relaxed_force_constant_N_per_m": 288, "ligand's_intrinsic_charge_e": -0.29}, {"ligand": "NMe2", "count": 1, "distances_Å": {"Si–N": 1.727}, "bond_order": 0.86, "relaxed_force_constant_N_per_m": 392, "ligand's_intrinsic_charge_e": -0.36}], "angles_degrees": {"C–Si–C": [109], "C–Si–H": [108, 111], "C–Si–N": [110, 114], "H–Si–N": [105]}, "centre's_charge_e": {"intrinsic": 1.13, "Bader": 2.9}, "dipole_moment_D": 0.72, "highest_filled_level_eV": -6.11, "orbital_gap_eV": 5.9, "zero_point_energy_kJ_per_mol": 432.2, "entropy_at_298_K_J_per_mol_K": 402, "strongest_harmonic_infrared_bands_[cm⁻¹,km/mol]": [[892, 144], [913, 170], [1026, 114], [2183, 147], [2968, 186]], "atoms_Å": "Si 0.000 0.000 0.000; H -0.958 0.715 0.892; C 0.561 1.116 -1.389; H 1.200 0.590 -2.102; H 1.110 1.978 -1.006; H -0.307 1.483 -1.941; C -0.886 -1.486 -0.724; H -1.235 -2.158 0.063; H -1.756 -1.178 -1.310; H -0.225 -2.056 -1.382; C 1.124 -0.890 2.344; N 1.345 -0.401 1.006; C 2.607 -0.822 0.453; H 1.921 -0.549 3.016; H 1.099 -1.989 2.398; H 0.177 -0.513 2.735; H 3.437 -0.483 1.084; H 2.690 -1.916 0.365; H 2.757 -0.396 -0.540"}}, {"species": "MeN=CH2", "name": "N-methylmethanimine", "formula": "C2H5N", "smiles": "C=NC", "spin": "singlet"}], "run_times": ["search over shapes, conformers and spins, with the learned potential OrbMol-v2, 3 runs (8 to 27 atoms): 23 to 85 s each on 4 vCPUs (AMD EPYC).", "PBE0-D3(BJ) relaxations and vibrations, in the DFT code, 2 runs (19 to 27 atoms): 41 to 85 s each on 8 vCPUs (AMD EPYC).", "single points in four functionals, with PBE0's charges and bond orders, in the DFT code, 3 runs (19 to 27 atoms): 51 to 93 s each on 8 vCPUs (AMD EPYC).", "PBE0-D3(BJ) relaxations and vibrations, in the DFT code (8 atoms): 34 s on 4 vCPUs (AMD EPYC).", "single points in four functionals, with PBE0's charges and bond orders, in the DFT code (8 atoms): 23 s on 4 vCPUs (AMD EPYC).", "CCSD(T) in a triple-zeta basis, and MP2 in a quadruple-zeta one, in the DFT code, 2 runs (27 atoms): 379 to 416 s each on 32 vCPUs (AMD EPYC).", "CCSD(T) in a triple-zeta basis, and MP2 in a quadruple-zeta one, in the DFT code (19 atoms): 90 s on 16 vCPUs (AMD EPYC).", "CCSD(T) in a triple-zeta basis, and MP2 in a quadruple-zeta one, in the DFT code (8 atoms): 6 s on 8 vCPUs (AMD EPYC).", "search for the saddle point, with the learned potential OrbMol-v2 (27 atoms): 440 s on 4 vCPUs (AMD EPYC).", "PBE0-D3(BJ) saddle search and vibrations, in the DFT code (27 atoms): 240 s on 8 vCPUs (AMD EPYC)."]}